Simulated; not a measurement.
{"formula": "Mg3Rh5B2", "space_group": "P4/mbm", "property": "plasma frequency and Fermi velocity", "method": {"name": "r²SCAN", "program": "The DFT code and BoltzTraP2 26.3.1", "known_error": "In our tests on 28 metals, its plasma frequencies missed the measured ones by 13% in the median and were mostly too high, most of all in the magnets Fe and FeSn, at 1.7 and 2.6 times the measured."}, "notes": ["BoltzTraP2 interpolated the bands from 1380 irreducible k-points. The sums over the Fermi surface are at 300 K, without spin–orbit coupling. The plasma frequency is Drude's, unscreened. All electrons are taken to have one mean free path λ, which isn't calculated. Correlations that make electrons heavier are left out."], "structure": {"cell": {"a": 9.424, "c": 2.929}, "sites": [["Mg", "2a", 0, 0, 0], ["Mg", "4g", 0.1769, 0.6769, 0], ["Rh", "2c", 0, 0.5, 0.5], ["Rh", "8j", 0.0712, 0.2202, 0.5], ["B", "4g", 0.3744, 0.8744, 0]], "relaxed_in": "r²SCAN", "starting_structure": "a calculated one from the Materials Project"}, "values": {"plasma_frequency_eV": 4.86, "rms_fermi_velocity_1e5_m_per_s": 6.31, "resistivity_times_mean_free_path_1e-16_ohm_m2": 13.5, "lowest_plasma_frequency_eV": 3.5, "highest_plasma_frequency_eV": 6.81, "resistivity_times_mean_free_path_along_best_axis_1e-16_ohm_m2": 7.12, "resistivity_times_mean_free_path_along_worst_axis_1e-16_ohm_m2": 24.5}, "ground_state": {"method": "r²SCAN", "program": "dft", "energy_above_hull_meV_per_atom": 0, "magnetic_order": "none"}, "notes_on_the_results": {"notes": ["The plasma frequency is 3.50 eV in the ab plane and 6.81 along c, with a root mean square of 4.86. On their own k-mesh, these sums have 0.30 states per eV and atom at the Fermi level.", "The resistivity times λ is 24.5 × 10⁻¹⁶ Ω m² in the ab plane and 7.12 along c, with a harmonic mean of 13.5."]}, "run_times": {"this_property": ["r²SCAN single point with band energies, 10 runs (20 atoms, 162 k-points): from 9 s (bands at 45 k-points) to 49 s (bands at 560 k-points) on 16 vCPUs (AMD EPYC), summing to 4.9 min.", "BoltzTraP2, band interpolation and Boltzmann transport, 5 runs (20 atoms, 12 bands): from 3 s (45 irreducible k-points) to 17 s (1,380 irreducible k-points) on 4 vCPUs (AMD EPYC), summing to 42 s.", "Together these used 81 vCPU-minutes."]}}